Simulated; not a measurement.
{"series": "N between the atoms in different crystals, at a charge of +1, as a scatterer of heat", "what_changes": "the host, in order of its own conductivity", "about": "These values are gathered from the members' own records, and the series may have further members that aren't given here. A pair of members is compared in the methods that have both. The methods disagree on it if two put it in opposite orders, each by more than any stated margin, and it's otherwise too close to tell if one is within that margin. Signs are counted likewise. A percentage is null where the mean size is within the margin. Agreement between methods doesn't show that they're right.", "quantities": [{"quantity": "the thermal resistivity that 1e20 defects per cm³ add at 300 K, in m K/kW", "methods_and_checks": ["Each value is from VASP's force constants in that method, our T-matrix for one defect, and phono3py's Boltzmann equation, with our own sum over the three lowest branches. HSE06 and PBEsol take part of their force constants from r²SCAN, so the three aren't independent. Scattering by free carriers is left out, and for dopants that give them the measured added resistivity is typically four times r²SCAN's. For other impurities r²SCAN's is typically off by a factor of 1.6, either way. Both missed our pass mark of 1.5. Defects nearly always lower the conductivity, so the tally of signs says little here."], "members": [{"member": "ZnO", "note": "It's rough in r²SCAN and HSE06, for a reason that its own record gives.", "r²SCAN": 8.19, "HSE06": 7.38, "PBEsol": 7.58}, {"member": "ordered SiGe", "note": "It's rough in every method, for a reason that its own record gives.", "r²SCAN": 15.8, "HSE06": 14.7, "PBEsol": 18.2}, {"member": "Si", "note": "It's rough in r²SCAN and PBEsol, for a reason that its own record gives.", "r²SCAN": 9.17, "HSE06": 7.93, "PBEsol": 11.4}, {"member": "BP", "r²SCAN": 3.5, "HSE06": 3.46, "PBEsol": 4.04}, {"member": "3C-SiC", "r²SCAN": 1.92, "HSE06": 2.12, "PBEsol": 2.91}, {"member": "BAs", "note": "It's rough in r²SCAN and HSE06, for a reason that its own record gives.", "r²SCAN": 7.02, "HSE06": 6.68}, {"member": "diamond", "note": "It's rough in PBEsol, for a reason that its own record gives.", "r²SCAN": 1.75, "HSE06": 1.48, "PBEsol": 1.27}], "agreement": {"all methods": {"on_each_member's_sign": {"agree": 7, "disagree": 0}, "on_each_pair's_order": {"agree": 21, "disagree": 0}}, "HSE06 against r²SCAN": {"on_each_member's_sign": {"agree": 7, "disagree": 0}, "on_each_pair's_order": {"agree": 21, "disagree": 0}, "mean_difference": -0.514, "mean_absolute_difference_as_percent_of_the_mean_size": 8.4, "mean_absolute_difference_in_changes_between_members_as_percent_of_their_mean_size": 11.4}, "PBEsol against r²SCAN": {"on_each_member's_sign": {"agree": 6, "disagree": 0}, "on_each_pair's_order": {"agree": 15, "disagree": 0}, "mean_difference": 0.845, "mean_absolute_difference_as_percent_of_the_mean_size": 18.0, "mean_absolute_difference_in_changes_between_members_as_percent_of_their_mean_size": 24.4}}}, {"quantity": "the fall in the conductivity, as a mean over directions, at 300 K with 1e20 defects per cm³, in per cent", "methods_and_checks": ["Each value is from VASP's force constants in that method, our T-matrix for one defect, and phono3py's Boltzmann equation, with our own sum over the three lowest branches. HSE06 and PBEsol take part of their force constants from r²SCAN, so the three aren't independent. Scattering by free carriers is left out, and for dopants that give them the measured added resistivity is typically four times r²SCAN's. For other impurities r²SCAN's is typically off by a factor of 1.6, either way. Both missed our pass mark of 1.5. Defects nearly always lower the conductivity, so the tally of signs says little here."], "members": [{"member": "ZnO", "note": "It's rough in r²SCAN and HSE06, for a reason that its own record gives.", "r²SCAN": 27.2, "HSE06": 27.6, "PBEsol": 25.0}, {"member": "ordered SiGe", "note": "It's rough in every method, for a reason that its own record gives.", "r²SCAN": 66.9, "HSE06": 66.2, "PBEsol": 66.1}, {"member": "Si", "note": "It's rough in r²SCAN and PBEsol, for a reason that its own record gives.", "r²SCAN": 59.3, "HSE06": 57.0, "PBEsol": 59.1}, {"member": "BP", "r²SCAN": 61.3, "HSE06": 64.0, "PBEsol": 65.8}, {"member": "3C-SiC", "r²SCAN": 47.9, "HSE06": 52.3, "PBEsol": 57.4}, {"member": "BAs", "note": "It's rough in r²SCAN and HSE06, for a reason that its own record gives.", "r²SCAN": 91.0, "HSE06": 91.5}, {"member": "diamond", "note": "It's rough in PBEsol, for a reason that its own record gives.", "r²SCAN": 79.8, "HSE06": 78.8, "PBEsol": 73.8}], "agreement": {"margin": 1.0, "all methods": {"on_each_member's_sign": {"agree": 7, "disagree": 0}, "on_each_pair's_order": {"agree": 20, "disagree": 0, "too_close_to_tell": 1}}, "HSE06 against r²SCAN": {"on_each_member's_sign": {"agree": 7, "disagree": 0}, "on_each_pair's_order": {"agree": 21, "disagree": 0}, "mean_difference": 0.571, "mean_absolute_difference_as_percent_of_the_mean_size": 2.8, "mean_absolute_difference_in_changes_between_members_as_percent_of_their_mean_size": 10.9}, "PBEsol against r²SCAN": {"on_each_member's_sign": {"agree": 6, "disagree": 0}, "on_each_pair's_order": {"agree": 14, "disagree": 0, "too_close_to_tell": 1}, "mean_difference": 0.8, "mean_absolute_difference_as_percent_of_the_mean_size": 6.8, "mean_absolute_difference_in_changes_between_members_as_percent_of_their_mean_size": 30.5}}}]}